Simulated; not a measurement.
{"formula": "HfZrCu3", "space_group": "Cmcm", "property": "Bader charges", "method": {"name": "r²SCAN, with Bader's analysis of the density", "program": "our DFT code", "known_error": "In our tests on over 100 crystals, our DFT code's and VASP's mean charges of an element differed by 0.01 e in the median, and by about 0.3 e at most, in perchlorates, where our DFT code's match a calculation with all the electrons."}, "notes": ["Sites are numbered by element in the order of the structure's list, and are given only where an element's atoms differ by 0.05 e or more.", "A Bader charge is not an oxidation state: in a salt it's usually smaller, and in an alloy it also counts how the atoms share the space.", "Our own script averages the atoms' charges, and gives any maximum of the density on a bond between two like atoms of a non-metal or metalloid to those atoms.", "Electrons between the atoms, as in an electride, count as an atom's unless the density has a maximum there.", "The values leave out spin–orbit coupling."], "caution": "The crystal's structure or ground state is in some doubt; see the notes after the results.", "structure": {"cell": {"a": 3.02, "b": 25.102, "c": 4.195}, "sites": [["Hf", "4c", 0, 0.2104, 0.25], ["Zr", "4c", 0, 0.9267, 0.25], ["Cu", "4c", 0, 0.3257, 0.25], ["Cu", "4c", 0, 0.524, 0.25], ["Cu", "4c", 0, 0.6203, 0.25]], "relaxed_in": "r²SCAN", "starting_structure": "a calculated one from the Alexandria database"}, "values": {"mean_charges_e": {"Hf": 1.14, "Zr": 1.43, "Cu": -0.86}, "charges_of_unlike_sites_e": {"Cu1": -1.05, "Cu2": -0.7, "Cu3": -0.81}, "mean_basin_volumes_Å3": {"Hf": 16.0, "Zr": 14.7, "Cu": 16.3}}, "ground_state": {"method": "r²SCAN", "program": "our DFT code", "energy_above_hull_meV_per_atom": 61, "magnetic_order": "ferromagnetic", "kind_of_order_is_decided_in_this_method": false}, "notes_on_the_results": {"notes": ["The remaining notes are on the crystal's structure and ground state.", "The magnetic order is undecided, since the lowest states are too close to rank with confidence. DFT often gives a metal weak moments that the real one lacks, so this one's may not be real."]}, "run_times": {"this_property": ["Our DFT code, r²SCAN single point with Bader charges (10 atoms, 720 k-points, spin-polarised): 74 s on 16 vCPUs (Intel Xeon)."]}}